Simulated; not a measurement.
{"material": "AgMg(110) on Al-ended LiAlO₂(101) (γ-LiAlO₂ structure)", "family": "metal films on oxides and halides", "design": {"metal": "AgMg(110)", "substrate": "LiAlO2(101):Al"}, "interface": "AgMg(110) on Al-ended LiAlO₂(101) (γ-LiAlO₂ structure)", "metal_structure": "caesium chloride", "model": "A clean film on a clean face, at 0 K. It is strained to a common cell with at least six of its atoms to a layer, and never to a smaller one or a multiple of that, even where the two lattices match, so it usually meets the face at many different sites. The work of adhesion is the work to part them, or twice the metal's surface energy if that is less. The contact angle follows from it by the Young–Dupré equation.", "method": "r²SCAN+rVV10 with PAW at 450 eV, in the DFT code. The learned potential PET-MAD searched for the face's reconstruction and the film's placing, and DFT relaxed the lowest that it found, with the ceramic's lower half held and the film's outer layers rigid. There is no dipole correction. Each material's crystal and surface energy, and an insulator's band edges, were calculated once beforehand, and aren't among this design's timed runs.", "check_against_measurements": {"summary": "The work of adhesion was compared with published wetting, mostly read at second hand (Harding 1970, Ogino 1973, Li 1992, Gladkikh 2015, and others). Nearly all is of liquid drops, whose works were divided by 0.78, the median ratio of the liquids' measured tensions to the calculated surface energies. On 46 pairs, changes were 0.73 J/m² off, against 0.84 for predicting none, but changes of substrate alone were no better than predicting none, and Fe, Co and Ni on silica came out about 1 J/m² too low. So the least change is supported only for a change of metal. A single contact angle, fitted to all pairs, does better, at 0.60. Pairs that reacted in the laboratory were left out, though some are allowed here, such as Ti on MgO. The angle was not scored, and the height and the barrier are unchecked. Three pairs that were found later, on Y₂O₃ and BaTiO₃, were missed by 0.4 to 0.6 J/m², and leave those figures nearly as they are. Only 16 of the listed crystals were compared, so the rest are unchecked, as are films of Sb, Bi and compounds.", "properties": {"work of adhesion": {"bar": "missed, with an error in a change of 0.73 J/m² where at most 0.45 was allowed, and 73% of signs right where 80% were needed", "least_change_taken_as_resolved": "0.8 J/m²"}}, "failed": {"a work of adhesion's change between two substrates": "an error in a change of 0.68 J/m², against a bar of 0.45 and 0.60 for predicting no change"}}, "warnings": ["This face's ending names its highest atoms, or an ionic crystal's highest cation, which needn't make up its whole outer plane.", "The film is perfectly ordered, and none of its elements is let gather at a face. Its contact angle is only formal."], "caution": "Some of these results are doubtful; see the notes after them.", "work_of_adhesion_J_per_m2": 1.75, "work_to_part_J_per_m2": 1.75, "work_to_part_before_sides_relax_J_per_m2": 3.25, "work_to_part_by_PET_MAD_J_per_m2": 1.63, "given_back_as_sides_relax_J_per_m2": {"film": 0.48, "ceramic": 1.02}, "contact_angle_degrees": 53, "metal_surface_energy_J_per_m2": 1.09, "ceramic_surface_energy_mean_of_both_faces_J_per_m2": 1.73, "first_layer_above_highest_ceramic_atom_angstrom": 1.61, "first_layer_to_nearest_ceramic_atom": {"Ag–O": {"least_angstrom": 2.52, "mean_angstrom": 3.2, "film_atoms": 8, "film_atoms_near_the_least": 1, "near_means_within_angstrom": 0.35}, "Ag–Al": {"least_angstrom": 2.57, "mean_angstrom": 2.9, "film_atoms": 8, "film_atoms_near_the_least": 5, "near_means_within_angstrom": 0.35}, "Ag–Li": {"least_angstrom": 4.37, "mean_angstrom": 4.86, "film_atoms": 8, "film_atoms_near_the_least": 3, "near_means_within_angstrom": 0.35}, "Mg–O": {"least_angstrom": 1.94, "mean_angstrom": 2.17, "film_atoms": 8, "film_atoms_near_the_least": 7, "near_means_within_angstrom": 0.35}, "Mg–Al": {"least_angstrom": 2.77, "mean_angstrom": 2.9, "film_atoms": 8, "film_atoms_near_the_least": 8, "near_means_within_angstrom": 0.35}, "Mg–Li": {"least_angstrom": 3.17, "mean_angstrom": 4.03, "film_atoms": 8, "film_atoms_near_the_least": 3, "near_means_within_angstrom": 0.35}}, "in_the_top_angstrom_of_a_cell_of_the_bare_face": "3 O and 1 Al", "area_angstrom2": 124.7, "film_principal_strains": [0.0643, -0.0421], "angle_as_laid_between_film_shortest_in_plane_bond_and_face_shortest_repeat_degrees": 21.4, "k_mesh": [3, 2, 1], "electron_barrier_with_HSE06_edges_eV": 2.49, "ceramic_HSE06_gap_on_its_mesh_eV": 6.59, "barrier_range_over_the_middle_atoms_eV": 0.66, "barrier_definition": "The bulk's HSE06 conduction edge, lined up on the electrostatic potential at the slab's middle atoms, less the slab's r²SCAN+rVV10 Fermi level. The range is the span of those atoms' line-ups. That span is between single sites of a thin, relaxed slab, and isn't the mean's error. In 173 test designs the innermost atoms alone moved the mean by at most about 0.25 eV.", "bulk_HSE06_and_r2SCAN_edges_seconds_on_16_CPUs": 29, "crystals": ["LiAlO₂ is indexed in P41212, with a = 5.143 Å, c = 6.233 Å, as DFT relaxed it. It started from the Crystallography Open Database's entry 4002659, which PET-MAD relaxed first.", "AgMg is indexed in Pm-3m, with a = 3.288 Å, as DFT relaxed it. It started from the Crystallography Open Database's entry 1509456, which PET-MAD relaxed first."], "structure_relaxed_by_PET_MAD": {"cell_angstrom": [[8.081, -5.143, 0.0], [8.081, 10.285, 0.0], [0.0, 0.0, 31.641]], "elements": ["O", "O", "O", "Al", "Al", "Al", "O", "O", "O", "O", "O", "O", "Al", "Al", "Al", "Al", "Al", "Al", "O", "O", "O", "O", "O", "O", "Al", "Al", "Al", "O", "O", "O", "Li", "Li", "Li", "O", "O", "O", "Li", "Li", "Li", "Li", "Li", "Li", "O", "O", "O", "Li", "Li", "Li", "O", "O", "O", "Al", "Al", "Al", "O", "O", "O", "O", "O", "O", "Al", "Al", "Al", "Al", "Al", "Al", "O", "O", "O", "O", "O", "O", "Al", "Al", "Al", "O", "O", "O", "Li", "Li", "Li", "O", "O", "O", "Li", "Li", "Li", "Li", "Li", "Li", "O", "O", "O", "Li", "Li", "Li", "O", "O", "O", "Al", "Al", "Al", "O", "O", "O", "O", "O", "O", "Al", "Al", "Al", "Al", "Al", "Al", "O", "O", "O", "O", "O", "O", "Al", "Al", "Al", "O", "O", "O", "Li", "Li", "Li", "O", "O", "O", "Li", "Li", "Li", "Li", "Li", "Li", "O", "O", "O", "Li", "Li", "Li", "Mg", "Mg", "Mg", "Mg", "Mg", "Mg", "Mg", "Mg", "Ag", "Ag", "Ag", "Ag", "Ag", "Ag", "Ag", "Ag", "Mg", "Mg", "Mg", "Mg", "Mg", "Mg", "Mg", "Mg", "Ag", "Ag", "Ag", "Ag", "Ag", "Ag", "Ag", "Ag", "Mg", "Mg", "Mg", "Mg", "Mg", "Mg", "Mg", "Mg", "Ag", "Ag", "Ag", "Ag", "Ag", "Ag", "Ag", "Ag", "Mg", "Mg", "Mg", "Mg", "Mg", "Mg", "Mg", "Mg", "Ag", "Ag", "Ag", "Ag", "Ag", "Ag", "Ag", "Ag"], "positions_angstrom": [[3.115, 3.569, 17.132], [11.156, 3.963, 17.263], [2.99, -1.659, 17.127], [9.585, -0.921, 16.948], [9.408, 4.292, 17.019], [1.431, -0.833, 16.927], [1.759, 0.848, 16.548], [9.43, 0.828, 16.869], [9.554, 6.018, 16.694], [5.737, 4.272, 16.46], [13.838, 4.231, 16.435], [5.826, -0.969, 16.496], [5.997, 0.832, 16.536], [5.931, 6.069, 16.494], [14.087, 6.0, 16.547], [4.315, 3.429, 15.87], [12.295, 3.447, 15.994], [4.321, -1.72, 15.951], [4.52, 1.658, 16.002], [12.578, 1.732, 15.921], [12.586, 6.79, 15.987], [8.828, -1.692, 15.571], [8.804, 3.422, 15.629], [8.742, 8.616, 15.591], [8.844, -3.446, 15.362], [8.797, 1.664, 15.449], [8.759, 6.862, 15.384], [7.154, 1.076, 15.221], [7.146, 6.217, 15.198], [7.195, -4.044, 15.246], [7.164, 4.202, 14.956], [7.124, 9.349, 14.937], [7.185, -0.955, 14.931], [3.719, 4.029, 14.369], [11.763, 4.059, 14.437], [3.746, -1.104, 14.43], [3.488, 0.908, 14.463], [11.617, 0.958, 14.451], [11.577, 6.068, 14.421], [10.01, -1.62, 13.886], [9.978, 3.519, 13.955], [10.003, 8.674, 13.917], [1.722, 1.525, 13.898], [9.79, 1.461, 13.998], [9.782, 6.675, 13.95], [6.373, 1.604, 13.469], [6.339, 6.774, 13.486], [6.362, -3.54, 13.466], [6.35, 3.656, 13.277], [14.419, 3.67, 13.273], [6.356, -1.487, 13.277], [4.735, 4.254, 12.948], [12.783, 4.244, 13.001], [4.734, -0.892, 12.978], [4.703, 0.862, 12.803], [12.788, 0.863, 12.793], [12.772, 6.004, 12.81], [9.036, -0.854, 12.44], [9.037, 4.295, 12.463], [9.033, 9.432, 12.444], [1.151, 0.899, 12.369], [9.25, 0.899, 12.41], [9.239, 6.052, 12.394], [7.559, 3.472, 11.992], [7.546, 8.613, 11.991], [7.555, -1.675, 11.986], [7.761, 1.718, 11.982], [7.743, 6.86, 11.971], [7.735, -3.431, 11.966], [4.008, 3.428, 11.594], [12.076, 3.425, 11.626], [4.008, -1.716, 11.618], [4.003, 1.671, 11.402], [12.084, 1.671, 11.402], [12.084, 6.813, 11.402], [2.381, 1.067, 11.124], [10.462, 1.067, 11.124], [10.462, 6.21, 11.124], [10.429, -0.959, 10.96], [10.429, 4.184, 10.96], [2.348, -0.959, 10.96], [6.989, 4.062, 10.438], [15.07, 4.062, 10.438], [6.989, -1.081, 10.438], [6.842, 0.983, 10.406], [6.842, 6.126, 10.406], [6.842, -4.16, 10.406], [5.18, 3.541, 9.969], [13.261, 3.541, 9.969], [5.18, -1.602, 9.969], [5.033, 1.492, 9.987], [13.114, 1.492, 9.987], [13.114, 6.635, 9.987], [1.597, 1.633, 9.478], [9.677, 1.633, 9.478], [9.677, 6.775, 9.478], [9.645, -1.52, 9.306], [9.645, 3.623, 9.306], [9.645, 8.765, 9.306], [8.032, 4.252, 9.026], [8.032, 9.395, 9.026], [8.032, -0.891, 9.026], [8.052, 0.87, 8.824], [8.052, 6.012, 8.824], [8.052, -4.273, 8.824], [4.24, 4.291, 8.418], [12.321, 4.291, 8.418], [4.24, -0.852, 8.418], [4.511, 0.915, 8.41], [12.592, 0.915, 8.41], [12.592, 6.058, 8.41], [2.741, 3.452, 7.976], [10.822, 3.452, 7.976], [2.741, -1.69, 7.976], [3.009, 1.705, 7.983], [11.09, 1.705, 7.983], [11.09, 6.848, 7.983], [7.33, 3.477, 7.586], [7.33, 8.62, 7.586], [7.33, -1.665, 7.586], [7.399, 1.695, 7.369], [7.399, 6.838, 7.369], [7.399, -3.447, 7.369], [5.776, 1.044, 7.212], [5.776, 6.187, 7.212], [13.856, 6.187, 7.212], [5.678, 4.245, 7.146], [13.758, 4.245, 7.146], [5.678, -0.898, 7.146], [10.137, -1.148, 6.477], [10.137, 3.995, 6.477], [2.056, -1.148, 6.477], [2.047, 0.66, 6.793], [10.128, 0.66, 6.793], [10.128, 5.803, 6.793], [9.584, -2.562, 5.5], [9.584, 2.581, 5.5], [9.584, 7.724, 5.5], [8.494, -3.87, 6.081], [8.494, 1.273, 6.081], [8.494, 6.416, 6.081], [8.352, 9.696, 6.254], [8.352, -0.589, 6.254], [8.352, 4.554, 6.254], [14.016, -1.368, 18.395], [16.962, -4.014, 18.784], [14.526, 3.69, 18.228], [19.377, -1.413, 19.201], [17.155, 3.497, 19.647], [19.286, 1.48, 17.515], [19.35, 6.79, 17.682], [22.863, 3.563, 18.356], [16.481, -1.371, 19.369], [12.205, 0.89, 19.38], [15.076, 1.205, 19.031], [13.377, 6.219, 19.26], [20.177, 3.701, 19.428], [16.116, 5.958, 18.776], [22.166, 6.224, 19.151], [17.42, 8.552, 19.372], [15.13, -2.742, 21.486], [10.804, -0.241, 21.476], [17.173, -0.066, 21.54], [13.032, 2.403, 21.478], [19.093, 2.452, 21.569], [14.951, 4.978, 21.421], [21.036, 5.179, 21.547], [16.882, 7.437, 21.656], [14.14, -0.199, 21.352], [18.153, -2.745, 21.287], [15.868, 2.321, 21.6], [20.128, -0.133, 21.503], [18.576, 5.839, 20.25], [22.037, 2.548, 21.53], [20.392, 7.917, 20.6], [23.948, 4.924, 21.286], [12.974, -1.438, 23.816], [17.014, -4.009, 23.816], [14.994, 1.134, 23.816], [19.034, -1.438, 23.816], [17.014, 3.705, 23.816], [21.054, 1.134, 23.816], [19.034, 6.276, 23.816], [23.075, 3.705, 23.816], [16.004, -1.438, 23.817], [11.964, 1.134, 23.817], [18.024, 1.134, 23.817], [13.984, 3.705, 23.817], [20.044, 3.705, 23.817], [16.004, 6.276, 23.817], [22.065, 6.276, 23.817], [18.024, 8.848, 23.817], [14.994, -2.724, 26.141], [10.954, -0.152, 26.141], [17.014, -0.152, 26.141], [12.974, 2.419, 26.141], [19.034, 2.419, 26.141], [14.994, 4.99, 26.141], [21.055, 4.99, 26.141], [17.014, 7.562, 26.141], [13.984, -0.152, 26.141], [18.024, -2.724, 26.141], [16.004, 2.419, 26.141], [20.044, -0.152, 26.141], [18.024, 4.99, 26.141], [22.065, 2.419, 26.141], [20.044, 7.562, 26.141], [24.085, 4.99, 26.141]]}, "structure_relaxed_by_DFT": {"cell_angstrom": [[8.081, -5.143, 0.0], [8.081, 10.285, 0.0], [0.0, 0.0, 31.641]], "elements": ["O", "O", "O", "Al", "Al", "Al", "O", "O", "O", "O", "O", "O", "Al", "Al", "Al", "Al", "Al", "Al", "O", "O", "O", "O", "O", "O", "Al", "Al", "Al", "O", "O", "O", "Li", "Li", "Li", "O", "O", "O", "Li", "Li", "Li", "Li", "Li", "Li", "O", "O", "O", "Li", "Li", "Li", "O", "O", "O", "Al", "Al", "Al", "O", "O", "O", "O", "O", "O", "Al", "Al", "Al", "Al", "Al", "Al", "O", "O", "O", "O", "O", "O", "Al", "Al", "Al", "O", "O", "O", "Li", "Li", "Li", "O", "O", "O", "Li", "Li", "Li", "Li", "Li", "Li", "O", "O", "O", "Li", "Li", "Li", "O", "O", "O", "Al", "Al", "Al", "O", "O", "O", "O", "O", "O", "Al", "Al", "Al", "Al", "Al", "Al", "O", "O", "O", "O", "O", "O", "Al", "Al", "Al", "O", "O", "O", "Li", "Li", "Li", "O", "O", "O", "Li", "Li", "Li", "Li", "Li", "Li", "O", "O", "O", "Li", "Li", "Li", "Mg", "Mg", "Mg", "Mg", "Mg", "Mg", "Mg", "Mg", "Ag", "Ag", "Ag", "Ag", "Ag", "Ag", "Ag", "Ag", "Mg", "Mg", "Mg", "Mg", "Mg", "Mg", "Mg", "Mg", "Ag", "Ag", "Ag", "Ag", "Ag", "Ag", "Ag", "Ag", "Mg", "Mg", "Mg", "Mg", "Mg", "Mg", "Mg", "Mg", "Ag", "Ag", "Ag", "Ag", "Ag", "Ag", "Ag", "Ag", "Mg", "Mg", "Mg", "Mg", "Mg", "Mg", "Mg", "Mg", "Ag", "Ag", "Ag", "Ag", "Ag", "Ag", "Ag", "Ag"], "positions_angstrom": [[3.103, 3.541, 17.087], [11.156, 3.943, 17.232], [2.997, -1.666, 17.1], [9.577, -0.941, 16.937], [9.403, 4.285, 17.016], [1.421, -0.85, 16.933], [1.781, 0.821, 16.512], [9.43, 0.809, 16.858], [9.58, 6.011, 16.676], [5.731, 4.27, 16.442], [13.846, 4.237, 16.467], [5.828, -0.981, 16.468], [6.009, 0.822, 16.533], [5.958, 6.073, 16.496], [14.108, 6.012, 16.557], [4.318, 3.417, 15.846], [12.315, 3.448, 15.988], [4.323, -1.733, 15.934], [4.534, 1.648, 15.967], [12.611, 1.736, 15.888], [12.602, 6.781, 15.97], [8.831, -1.705, 15.548], [8.812, 3.415, 15.611], [8.762, 8.611, 15.563], [8.856, -3.46, 15.352], [8.799, 1.656, 15.444], [8.776, 6.854, 15.377], [7.164, 1.055, 15.202], [7.167, 6.196, 15.182], [7.211, -4.071, 15.236], [7.164, 4.205, 14.962], [7.12, 9.337, 14.952], [7.182, -0.954, 14.932], [3.717, 4.032, 14.353], [11.776, 4.064, 14.434], [3.745, -1.11, 14.416], [3.476, 0.894, 14.47], [11.627, 0.954, 14.454], [11.577, 6.064, 14.427], [10.006, -1.62, 13.884], [9.98, 3.52, 13.966], [9.994, 8.676, 13.929], [1.73, 1.532, 13.88], [9.798, 1.455, 13.993], [9.795, 6.673, 13.936], [6.367, 1.606, 13.48], [6.339, 6.769, 13.497], [6.364, -3.544, 13.478], [6.35, 3.65, 13.274], [14.42, 3.665, 13.273], [6.356, -1.492, 13.272], [4.738, 4.255, 12.94], [12.786, 4.245, 12.997], [4.735, -0.892, 12.972], [4.705, 0.864, 12.799], [12.795, 0.865, 12.785], [12.777, 6.005, 12.804], [9.044, -0.859, 12.422], [9.045, 4.29, 12.449], [9.039, 9.428, 12.429], [1.15, 0.896, 12.366], [9.251, 0.895, 12.411], [9.239, 6.048, 12.394], [7.562, 3.468, 11.995], [7.547, 8.61, 11.995], [7.556, -1.679, 11.987], [7.762, 1.714, 11.976], [7.742, 6.855, 11.965], [7.734, -3.436, 11.954], [4.015, 3.433, 11.578], [12.082, 3.428, 11.614], [4.011, -1.712, 11.604], [4.003, 1.671, 11.402], [12.084, 1.671, 11.402], [12.084, 6.813, 11.402], [2.381, 1.067, 11.124], [10.462, 1.067, 11.124], [10.462, 6.21, 11.124], [10.429, -0.959, 10.96], [10.429, 4.184, 10.96], [2.348, -0.959, 10.96], [6.989, 4.062, 10.438], [15.07, 4.062, 10.438], [6.989, -1.081, 10.438], [6.842, 0.983, 10.406], [6.842, 6.126, 10.406], [6.842, -4.16, 10.406], [5.18, 3.541, 9.969], [13.261, 3.541, 9.969], [5.18, -1.602, 9.969], [5.033, 1.492, 9.987], [13.114, 1.492, 9.987], [13.114, 6.635, 9.987], [1.597, 1.633, 9.478], [9.677, 1.633, 9.478], [9.677, 6.775, 9.478], [9.645, -1.52, 9.306], [9.645, 3.623, 9.306], [9.645, 8.765, 9.306], [8.032, 4.252, 9.026], [8.032, 9.395, 9.026], [8.032, -0.891, 9.026], [8.052, 0.87, 8.824], [8.052, 6.012, 8.824], [8.052, -4.273, 8.824], [4.24, 4.291, 8.418], [12.321, 4.291, 8.418], [4.24, -0.852, 8.418], [4.511, 0.915, 8.41], [12.592, 0.915, 8.41], [12.592, 6.058, 8.41], [2.741, 3.452, 7.976], [10.822, 3.452, 7.976], [2.741, -1.69, 7.976], [3.009, 1.705, 7.983], [11.09, 1.705, 7.983], [11.09, 6.848, 7.983], [7.33, 3.477, 7.586], [7.33, 8.62, 7.586], [7.33, -1.665, 7.586], [7.399, 1.695, 7.369], [7.399, 6.838, 7.369], [7.399, -3.447, 7.369], [5.776, 1.044, 7.212], [5.776, 6.187, 7.212], [13.856, 6.187, 7.212], [5.678, 4.245, 7.146], [13.758, 4.245, 7.146], [5.678, -0.898, 7.146], [10.137, -1.148, 6.477], [10.137, 3.995, 6.477], [2.056, -1.148, 6.477], [2.047, 0.66, 6.793], [10.128, 0.66, 6.793], [10.128, 5.803, 6.793], [9.584, -2.562, 5.5], [9.584, 2.581, 5.5], [9.584, 7.724, 5.5], [8.494, -3.87, 6.081], [8.494, 1.273, 6.081], [8.494, 6.416, 6.081], [8.352, 9.696, 6.254], [8.352, -0.589, 6.254], [8.352, 4.554, 6.254], [13.992, -1.365, 18.387], [16.986, -4.022, 18.793], [14.509, 3.705, 18.294], [19.373, -1.526, 19.16], [17.141, 3.62, 19.667], [19.297, 1.475, 17.523], [19.365, 6.767, 17.652], [22.863, 3.57, 18.368], [16.471, -1.376, 19.325], [12.182, 0.802, 19.373], [15.047, 1.184, 19.01], [13.32, 6.239, 19.262], [20.181, 3.77, 19.382], [16.071, 6.069, 18.805], [22.159, 6.232, 19.126], [17.519, 8.574, 19.386], [15.12, -2.733, 21.45], [10.793, -0.223, 21.474], [17.125, -0.043, 21.493], [13.008, 2.4, 21.434], [19.112, 2.467, 21.504], [14.897, 5.003, 21.395], [21.009, 5.231, 21.503], [16.862, 7.422, 21.616], [14.133, -0.194, 21.354], [18.088, -2.728, 21.325], [15.823, 2.339, 21.544], [20.072, -0.132, 21.446], [18.603, 5.907, 20.192], [22.047, 2.607, 21.48], [20.409, 7.99, 20.539], [23.916, 4.919, 21.238], [12.971, -1.436, 23.782], [17.012, -4.007, 23.782], [14.991, 1.136, 23.782], [19.032, -1.436, 23.782], [17.012, 3.707, 23.782], [21.052, 1.136, 23.782], [19.032, 6.278, 23.782], [23.072, 3.707, 23.782], [16.001, -1.436, 23.782], [11.961, 1.136, 23.782], [18.022, 1.136, 23.782], [13.981, 3.707, 23.782], [20.042, 3.707, 23.782], [16.001, 6.278, 23.782], [22.062, 6.278, 23.782], [18.022, 8.85, 23.782], [14.991, -2.722, 26.107], [10.951, -0.15, 26.107], [17.012, -0.15, 26.107], [12.971, 2.421, 26.107], [19.032, 2.421, 26.107], [14.991, 4.992, 26.107], [21.052, 4.992, 26.107], [17.012, 7.564, 26.107], [13.981, -0.15, 26.107], [18.022, -2.722, 26.107], [16.001, 2.421, 26.107], [20.042, -0.15, 26.107], [18.022, 4.992, 26.107], [22.062, 2.421, 26.107], [20.042, 7.564, 26.107], [24.082, 4.992, 26.107]]}, "notes_on_the_results": {"warnings": ["The first layer's atoms have moved sideways against one another by 1.3 Å in rms, so that layer has turned or rearranged under the rest of the film, and the results are for that structure. In PET-MAD this placing takes 1.63 J/m² to part, against a median of 1.42 for all 16.", "The first layer has been pulled out of shape. For 1 of its 8 Mg, the nearest atom of the film's other layers is 4.11 Å away, against 2.84 Å as it was laid. Parting the film just behind that layer wasn't calculated.", "Relaxed from where they part, the two sides would give 1.87 J/m². The work to part is less, since a side lies lower when it's relaxed as it was first made.", "In every placing that PET-MAD tried, some atom left its layer, so this interface is not abrupt."]}, "run_times": ["search of a film's placings with PET-MAD (208 atoms): 328 s on 16 vCPUs (AMD EPYC).", "r²SCAN+rVV10 relaxation of a slab, 5 runs (64 to 208 atoms): 68 to 939 s each on 16 vCPUs (AMD EPYC).", "r²SCAN+rVV10 levels of a slab (208 atoms): 125 s on 16 vCPUs (AMD EPYC)."]}